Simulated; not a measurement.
{"formula": "C30H24Cl2CuN4O2", "space_group": "P-1", "property": "electric field gradients and quadrupole couplings", "method": {"name": "r²SCAN+rVV10", "program": "dft", "known_error": "In our tests on 74 crystals, none a known magnet or with a U, 83 quadrupole couplings lay typically 10% from the measured ones, but small ones can be far off, and in four salts with nearly degenerate d orbitals Fe's Mössbauer splittings were mostly 1.6 to 3 times too large."}, "notes": ["The gradients are for atoms at rest. Vzz is the tensor's principal value of largest size. A coupling is the size of eQVzz/h, for the isotope's tabulated quadrupole moment Q (Stone, IAEA, INDC(NDS)-0833, 2021). A site's number counts its element's sites in the structure's order.", "The gradients are those of the magnetic state, whose order, uneven filling of the orbitals or slight distortion can give a site a gradient or an asymmetry that the structure's symmetry forbids. Where it makes a site's atoms differ, the largest is given. An NQR line leaves out the hyperfine field of that order, which would split it.", "Our tests had no ²H, and no ¹⁴N in a molecule. Where water or a CH₃, NH₃ or NH₄ group turns, a measured coupling is an average, and can be far smaller.", "The remaining notes are on the crystal's structure and ground state.", "r²SCAN binds monovalent Cu in halides too weakly against divalent Cu and the metal, by 0.3 to 0.5 eV for each Cu atom in our tests against measurement. So it makes the real CuCl, CuBr and CuI unstable, and halides with less Cu too stable.", "Without a U, the gap in r²SCAN+rVV10 of a compound with moments on an open d shell can be several times too narrow.", "r²SCAN+rVV10 can choose the wrong magnetic order, or give one to a crystal that really has none."], "caution": "Some of these results are doubtful; see the notes after them.", "structure": {"cell": {"a": 7.996, "b": 9.058, "c": 9.518, "alpha": 75.15, "beta": 75.93, "gamma": 80.5}, "sites": [["N", "2i", 0.1043, 0.8254, 0.139], ["N", "2i", 0.2046, 0.5327, 0.9442], ["H", "2i", 0.05, 0.223, 0.3574], ["H", "2i", 0.1099, 0.2365, 0.5993], ["H", "2i", 0.1137, 0.5336, 0.7588], ["H", "2i", 0.1922, 0.347, 0.8556], ["H", "2i", 0.2242, 0.8625, 0.6485], ["H", "2i", 0.2806, 0.5717, 0.383], ["H", "2i", 0.3398, 0.4774, 0.7433], ["H", "2i", 0.3793, 0.9278, 0.1729], ["H", "2i", 0.3961, 0.2431, 0.0118], ["H", "2i", 0.4413, 0.937, 0.4129], ["H", "2i", 0.4474, 0.3133, 0.4293], ["H", "2i", 0.5102, 0.1562, 0.2412], ["Cu", "1a", 0, 0, 0], ["C", "2i", 0.0103, 0.8003, 0.406], ["C", "2i", 0.0449, 0.807, 0.5401], ["C", "2i", 0.1246, 0.6744, 0.9597], ["C", "2i", 0.1328, 0.8426, 0.2754], ["C", "2i", 0.1553, 0.6957, 0.1036], ["C", "2i", 0.2001, 0.8555, 0.5434], ["C", "2i", 0.2127, 0.4682, 0.8182], ["C", "2i", 0.2474, 0.5537, 0.1699], ["C", "2i", 0.2792, 0.4594, 0.0667], ["C", "2i", 0.2866, 0.8949, 0.2762], ["C", "2i", 0.3062, 0.5012, 0.3022], ["C", "2i", 0.3198, 0.8994, 0.4116], ["C", "2i", 0.3727, 0.3162, 0.0904], ["C", "2i", 0.3994, 0.3564, 0.3276], ["C", "2i", 0.4336, 0.267, 0.2224], ["O", "2i", 0.0402, 0.7659, 0.8783], ["Cl", "2i", 0.2703, 0.0541, 0.8672]], "relaxed_in": "r²SCAN+rVV10", "starting_structure": "a measured one from the Crystallography Open Database"}, "values": {"sites": {"N1": {"Vzz_1e21_V_per_m2": -5.13, "asymmetry": 0.07, "isotope": "14N", "quadrupole_coupling_size_MHz": 2.54, "highest_NQR_line_MHz": 1.95}, "N2": {"Vzz_1e21_V_per_m2": -7.54, "asymmetry": 0.11, "isotope": "14N", "quadrupole_coupling_size_MHz": 3.72, "highest_NQR_line_MHz": 2.89}, "H1": {"Vzz_1e21_V_per_m2": 2.86, "asymmetry": 0.04, "isotope": "2H", "quadrupole_coupling_size_MHz": 0.197, "highest_NQR_line_MHz": 0.15}, "H2": {"Vzz_1e21_V_per_m2": 2.89, "asymmetry": 0.07, "isotope": "2H", "quadrupole_coupling_size_MHz": 0.199, "highest_NQR_line_MHz": 0.153}, "H3": {"Vzz_1e21_V_per_m2": 2.74, "asymmetry": 0.07, "isotope": "2H", "quadrupole_coupling_size_MHz": 0.19, "highest_NQR_line_MHz": 0.146}, "H4": {"Vzz_1e21_V_per_m2": 2.61, "asymmetry": 0.07, "isotope": "2H", "quadrupole_coupling_size_MHz": 0.18, "highest_NQR_line_MHz": 0.138}, "H5": {"Vzz_1e21_V_per_m2": 2.85, "asymmetry": 0.05, "isotope": "2H", "quadrupole_coupling_size_MHz": 0.197, "highest_NQR_line_MHz": 0.15}, "H6": {"Vzz_1e21_V_per_m2": 2.85, "asymmetry": 0.06, "isotope": "2H", "quadrupole_coupling_size_MHz": 0.197, "highest_NQR_line_MHz": 0.151}, "H7": {"Vzz_1e21_V_per_m2": 2.72, "asymmetry": 0.08, "isotope": "2H", "quadrupole_coupling_size_MHz": 0.188, "highest_NQR_line_MHz": 0.144}, "H8": {"Vzz_1e21_V_per_m2": 2.82, "asymmetry": 0.06, "isotope": "2H", "quadrupole_coupling_size_MHz": 0.195, "highest_NQR_line_MHz": 0.149}, "H9": {"Vzz_1e21_V_per_m2": 2.8, "asymmetry": 0.08, "isotope": "2H", "quadrupole_coupling_size_MHz": 0.193, "highest_NQR_line_MHz": 0.149}, "H10": {"Vzz_1e21_V_per_m2": 2.88, "asymmetry": 0.05, "isotope": "2H", "quadrupole_coupling_size_MHz": 0.199, "highest_NQR_line_MHz": 0.152}, "H11": {"Vzz_1e21_V_per_m2": 2.87, "asymmetry": 0.08, "isotope": "2H", "quadrupole_coupling_size_MHz": 0.199, "highest_NQR_line_MHz": 0.153}, "H12": {"Vzz_1e21_V_per_m2": 2.78, "asymmetry": 0.05, "isotope": "2H", "quadrupole_coupling_size_MHz": 0.192, "highest_NQR_line_MHz": 0.146}, "Cu": {"Vzz_1e21_V_per_m2": -9.59, "asymmetry": 0.05, "Vzz_axis": "at 89° to its shortest bond (to N)", "isotope": "63Cu", "quadrupole_coupling_size_MHz": 51.0, "highest_NQR_line_MHz": 25.5}, "C1": {"Vzz_1e21_V_per_m2": 2.5, "asymmetry": 0.31}, "C2": {"Vzz_1e21_V_per_m2": 3.19, "asymmetry": 0.06}, "C3": {"Vzz_1e21_V_per_m2": 2.97, "asymmetry": 0.55}, "C4": {"Vzz_1e21_V_per_m2": -2.8, "asymmetry": 0.33}, "C5": {"Vzz_1e21_V_per_m2": 3.05, "asymmetry": 0.22}, "C6": {"Vzz_1e21_V_per_m2": 3.12, "asymmetry": 0.01}, "C7": {"Vzz_1e21_V_per_m2": 3.69, "asymmetry": 0.13}, "C8": {"Vzz_1e21_V_per_m2": 1.21, "asymmetry": 0.96}, "C9": {"Vzz_1e21_V_per_m2": -3.21, "asymmetry": 0.28}, "C10": {"Vzz_1e21_V_per_m2": 2.67, "asymmetry": 0.27}, "C11": {"Vzz_1e21_V_per_m2": 3.38, "asymmetry": 0.21}, "C12": {"Vzz_1e21_V_per_m2": 2.97, "asymmetry": 0.19}, "C13": {"Vzz_1e21_V_per_m2": 2.37, "asymmetry": 0.27}, "C14": {"Vzz_1e21_V_per_m2": 2.45, "asymmetry": 0.07}, "C15": {"Vzz_1e21_V_per_m2": 3.86, "asymmetry": 0.13}, "O": {"Vzz_1e21_V_per_m2": -13.9, "asymmetry": 0.11, "isotope": "17O", "quadrupole_coupling_size_MHz": 8.63, "highest_NQR_line_MHz": 2.58}, "Cl": {"Vzz_1e21_V_per_m2": 12.9, "asymmetry": 0.1, "isotope": "35Cl", "quadrupole_coupling_size_MHz": 25.5, "highest_NQR_line_MHz": 12.8}}}, "ground_state": {"method": "r²SCAN+rVV10", "program": "dft", "energy_above_hull_meV_per_atom": 224, "magnetic_order": "ferromagnetic", "kind_of_order_is_decided_in_this_method": false}, "notes_on_the_results": {"notes": ["By Löwdin's projections, Cu's d orbitals hold 9.39 electrons, and dxy + dx²−y² − (dxz + dyz)/2 − dz² is −0.53, with z along the axis of Vzz. These counts move charge from anions to cations, so they compare only between sites with like neighbours, and to about 0.03 electron. A positive imbalance makes Vzz more positive, but uneven p orbitals, which aren't counted, often outweigh it.", "Where the asymmetry is near 1, Vzz's sign and axis say little.", "The remaining notes are on the crystal's structure and ground state.", "The magnetic order is undecided, since the lowest states are too close to rank with confidence. The spins lie 8.0 Å or more apart and hardly couple, so they would be paramagnetic at all but the lowest temperatures.", "The gap depends on the order: in r²SCAN+rVV10 and on the same k-points, another state, with opposed spins and no net moment, has a gap that is 0.08 eV wider."]}, "run_times": {"this_property": ["r²SCAN+rVV10 single point with electric field gradients (63 atoms, 64 k-points, spin-polarised): 95 s on 16 vCPUs (AMD EPYC).", "r²SCAN+rVV10 single point (63 atoms, 64 k-points, spin-polarised): 86 s on 16 vCPUs (AMD EPYC).", "Together these used 48 vCPU-minutes."]}}